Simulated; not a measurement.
{"formula": "PbCrIO6", "space_group": "P312", "property": "band gap", "method": {"name": "HSE06, without phonons or spin–orbit coupling, but for the values that name the coupling", "program": "dft", "known_error": "In our tests on 44 magnetic insulators of 3d metals, HSE06 missed the measured gap, mostly an edge of absorption, by 0.7 eV on average, and was usually too wide."}, "notes": ["Whether the gap is direct is judged in the zone of the magnetic cell, which is twice as large as the crystal's primitive cell and folds its bands.", "Excitations within a partly filled d shell can absorb light far below this gap.", "That is with the moments along c, and is only an estimate, since a magnet's band edges may be other states in the two methods.", "The remaining notes are on the crystal's structure and ground state.", "r²SCAN can choose the wrong magnetic order, or give one to a crystal that really has none."], "caution": "The crystal's structure or ground state is in some doubt; see the notes after the results.", "structure": {"cell": {"a": 5.16, "c": 5.42}, "sites": [["Pb", "1a", 0, 0, 0], ["Cr", "1d", "1/3", "2/3", 0.5], ["I", "1f", "2/3", "1/3", 0.5], ["O", "6l", 0.3835, 0.0121, 0.697]], "relaxed_in": "r²SCAN", "starting_structure": "a calculated one from the Alexandria database"}, "values": {"band_gap_eV": 3.35, "gap_type": "direct", "least_direct_gap_eV": 3.35, "band_gap_with_spin_orbit_eV": 3.19}, "ground_state": {"method": "r²SCAN", "program": "dft", "energy_above_hull_meV_per_atom": 62, "band_gap_eV": 1.89, "band_gap_with_spin_orbit_eV": 1.73, "magnetic_order": "antiferromagnetic"}, "notes_on_the_results": {"notes": ["The gap with spin–orbit coupling is HSE06's, less the 0.16 eV that the coupling takes from the gap in r²SCAN on this structure.", "The remaining notes are on the crystal's structure and ground state.", "A non-collinear magnetic order, of which none was calculated, is likely to be lower."]}, "run_times": {"this_property": ["HSE06 single point with band energies (18 atoms, 36 k-points, bands at 6 k-points, spin-polarised): 49 s on 16 vCPUs (AMD EPYC)."]}}